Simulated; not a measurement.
{"formula": "Fe6IrSi", "space_group": "P4/mmm", "property": "magnetic ground state among collinear orders", "method": {"name": "r²SCAN", "program": "dft", "known_error": "On metals of V to Ni other than oxides and halides in our tests, it told rightly whether a magnet has a net moment or is an antiferromagnet in 82 of 96, made strong magnets' net moments 14% too large on average, and gave moments to 13 of 22 that have no magnetic order. Its competing phases and elements may have used any of our builds. Put on one zero, their energies agreed within 0.13 meV per atom in nine of ten, but about one magnetic run in fifty ended in another state."}, "notes": ["The moments are spins alone, and a site's is that within a sphere whose radius is about 0.4 of its atom's shortest bond.", "A label such as Fe1 counts that element's sites, in the structure's order.", "The values with spin–orbit coupling rest on a further run, with no atom moved and the spins started along c. All the others leave it out.", "Moments that are too large can reverse the polarisation's sign, as they do in iron.", "r²SCAN puts the magnetic metals Cr, Fe and Co too low in energy beside many of their compounds, so one that has been made can seem unstable, most of all where that element is among its competing phases.", "In our tests r²SCAN made most magnetic metals' net moments too large, a few by over half. A weak moment can be several times too large, and even a large one may not be real.", "The magnetic orders were compared without spin–orbit coupling, which is strong on Ir, and can change which is lowest."], "caution": "Some of these results are doubtful; see the notes after them.", "values": {"magnetic_order": "ferromagnetic", "kind_of_order_is_decided_in_this_method": true, "net_moment_μB_per_formula_unit": 16.71, "magnetisation_T": 2.01, "site_moments_μB": {"Fe1": 2.71, "Fe2": 2.82, "Fe3": 2.75, "Ir": 0.92, "Si": -0.12}, "spin_polarisation_at_fermi_level_percent": -46, "with_spin_orbit": {"sizes_of_spin_moments_μB": {"Fe": {"from": 2.69, "to": 2.83}, "Ir": 0.87}, "net_spin_moment_μB_per_formula_unit": 16.57}, "without_it_on_the_same_k_points": {"sizes_of_spin_moments_μB": {"Fe": {"from": 2.69, "to": 2.83}, "Ir": 0.91}, "net_spin_moment_μB_per_formula_unit": 16.62}, "list_of_orders": [{"order": "parallel spins", "energy_meV_per_magnetic_atom": 0}, {"order": "spins opposed in half of the Fe1–Fe3 pairs at 2.49 Å, none of the Fe2–Fe3 pairs at 2.52 Å and all of the Fe3–Fe3 pairs at 2.82 Å", "energy_meV_per_magnetic_atom": 65}, {"order": "spins opposed in 1/4 of the Fe1–Fe3 pairs at 2.49 Å, 1/4 of the Fe2–Fe3 pairs at 2.52 Å and none of the Fe3–Fe3 pairs at 2.82 Å", "energy_meV_per_magnetic_atom": 109}, {"order": "spins opposed in all of the Fe1–Fe3 pairs at 2.49 Å, none of the Fe2–Fe3 pairs at 2.52 Å and none of the Fe3–Fe3 pairs at 2.82 Å", "energy_meV_per_magnetic_atom": 219}]}, "structure": {"cell": {"a": 4.09, "c": 5.789}, "sites": [["Fe", "1a", 0, 0, 0], ["Fe", "1d", 0.5, 0.5, 0.5], ["Fe", "4i", 0, 0.5, 0.2445], ["Ir", "1b", 0, 0, 0.5], ["Si", "1c", 0.5, 0.5, 0]], "relaxed_in": "r²SCAN", "starting_structure": "a calculated one from the Open Quantum Materials Database"}, "ground_state": {"method": "r²SCAN", "program": "dft", "energy_above_hull_meV_per_atom": 72}, "notes_on_the_results": {"notes": ["By their coarse meshes of k-points, the list's energies can be several meV off.", "The polarisation is averaged over about 0.1 eV, and is negative since it favours the minority spin.", "This is the lowest state found from 17 collinear starts. The list's distances and energies, per Fe, are from rougher runs with fewer k-points, on the structure relaxed from parallel spins. With the two compared states relaxed and with the full k-points, the best other state lies 59 meV per Fe higher. The best other state turns over less often than the simplest orders do, as with two layers up and two down, or unevenly, as with one spin in four. Against parallel spins, the lowest of the simplest lies at +128 meV per Fe in the rougher runs. The list leaves out further states, from +128 up."]}}